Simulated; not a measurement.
{"formula": "Rb2PtBr2Cl4", "space_group": "I4/mmm", "property": "spin–orbit splittings at the band edges", "method": {"name": "r²SCAN with spin–orbit coupling", "program": "dft", "known_error": "In our tests on 11 semiconductors with no atom heavier than tellurium, r²SCAN's split-off energies were typically 5% under the measured ones (in Carrier and Wei, arXiv:cond-mat/0403409), while its gaps are usually too narrow, and its spin splittings have had only one test against measurement (Sakano et al., arXiv:1205.3005)."}, "notes": ["The bands, and so the gap, were made self-consistent with spin–orbit coupling, with no atom moved.", "The crystal has an inversion, which with time reversal keeps every level twofold, so no band's spins are split.", "Coordinates of k are in the reciprocal axes of the conventional cell.", "The remaining notes are on the crystal's structure and ground state.", "In our tests on compounds of Rh, Ir, Pd, Pt or Au with oxygen or a halogen, the gap in r²SCAN+rVV10 was typically 30 to 50% narrower than HSE06's, which may itself be too wide.", "With spin–orbit coupling a gap in r²SCAN+rVV10 is usually too narrow, so it needn't be nearer the real one than the gap without."], "structure": {"cell": {"a": 7.132, "c": 9.87}, "sites": [["Rb", "4d", 0, 0.5, 0.25], ["Pt", "2a", 0, 0, 0], ["Br", "4e", 0, 0, 0.2511], ["Cl", "8h", 0.2314, 0.2314, 0]], "relaxed_in": "r²SCAN+rVV10", "starting_structure": "a calculated one from the Alexandria database"}, "values": {"r²SCAN_gap_without_the_coupling_eV": 1.66, "r²SCAN_gap_with_the_coupling_eV": 1.51, "valence_top_at": "zone-boundary point k = (0, 0, 1)", "conduction_bottom_at": "zone-boundary point k = (0, 0, 1)", "valence_spin_splitting_meV": 0, "valence_spin_splitting_coefficient_α_eV_Å": 0, "conduction_spin_splitting_meV": 0, "conduction_spin_splitting_coefficient_α_eV_Å": 0}, "ground_state": {"method": "r²SCAN+rVV10", "program": "dft", "energy_above_hull_meV_per_atom": 4, "magnetic_order": "none"}, "notes_on_the_results": {"notes": ["Without the coupling, neither edge is a threefold level that lies clear of the other bands, so no split-off energy is given."]}, "run_times": {"this_property": ["r²SCAN single point, 2 runs (9 atoms): 12 s (75 k-points) and 12 s (144 k-points) on 4 vCPUs (Intel Xeon).", "r²SCAN single point with band energies, 2 runs (9 atoms, 75 k-points): 11 s (bands at 13 k-points) and 23 s (bands at 37 k-points) on 4 vCPUs (Intel Xeon).", "r²SCAN+SOC single point with band energies (9 atoms, 75 k-points, with a search for the band edges over many further k-points): 11 s on 16 vCPUs (Intel Xeon).", "Together these used 6.8 vCPU-minutes."]}}